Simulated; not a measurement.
{"film": "Rh", "face": "Rh(211)", "precursor": "Rh(MeCp)(chd)", "co_reactants": ["H2"], "abbreviations": {"MeCpH": "1-methylcyclopentadiene, C6H8", "MeCp": "methylcyclopentadienyl, C6H7", "chd": "1,3-cyclohexadiene, C6H8", "C6H6": "benzene, C6H6"}, "about": "A calculated cycle of thermal atomic layer deposition (ALD), in growth on one face of the film itself, so it says nothing of nucleation on another material. Its values are calculated, and use a measurement only where they say so. The precursor and the process may never have been tried, and volatility wasn't calculated. * marks an adsorbed species, (g) a gas and (s) a solid. Formulas show which atoms are joined, and no multiple bonds.", "caveat": "In rev-vdW-DF2's tests of this slab with Cl, CO and an adatom, a finer k-mesh than the energies' moved an energy of adsorption by up to 0.02 eV (1.3%), a wider cell (where the site was the same) by 0.006 eV (0.4%), and more held layers by 0.03 eV (1.7%), where the percentages are of those energies' mean size. The clean slab has no moment in rev-vdW-DF2, but r²SCAN+rVV10 has a magnetic state that is 2 meV an atom lower, which isn't used.", "series": ["Thermal ALD on Rh(211) with H2, in which the metal's precursor changes", "Thermal ALD on Rh(211) from Rh(MeCp)(chd), in which the co-reactant changes", "Thermal ALD from Rh(MeCp)(chd) and H2, in which the film or its face changes"], "conditions": "Rh(MeCp)(chd) at 10 Pa for 2 s, then H2 at 100 Pa for 10 s, each followed by 5 s in vacuum.", "method": {"slab": "The slab was cut from the crystal at rev-vdW-DF2's lattice (a = 3.811 Å), and is 8.4 Å thick, with its lowest 50% of atoms held. It has (111) terraces three atoms wide, between (100) steps.", "dft": "Plane-wave PAW DFT in our DFT code. Each adsorbed fragment and each step was calculated alone on a slab about 11 to 14 Å wide. Learned potentials proposed poses and paths, and rev-vdW-DF2 gave the structures and the adsorbates' harmonic vibrations. r²SCAN+rVV10, optB88-vdW and RPBE are single points on those. optB88-vdW is close kin to rev-vdW-DF2, so their agreement shows little. RPBE has no dispersion, and can leave a molecule unbound on those structures, which acts as a false barrier to its landing, so its kinetics means little for bulky precursors.", "network": "The steps were listed by rule: the loss of each ligand, the scissions of small fragments, chosen transfers of H and of ligands, and the ways to volatile products. A step outside that list may be faster. A metal complex or silane that any of our cycles doses is taken only in the pose in which it lands, even where a step makes it on the face. Some have a form that is lower by 0.2 to about 2 eV, so such a step can be far too slow. A larger ligand breaks down only by the one or two routes that a rough search with the learned potential PET-MAD found easiest, and takes H in one order. That choice matters: for one Ru precursor, adding other cycles' carbon fragments cut the growth 7 to 600 times, and the precursor's own deposition thousands of times.", "rates": "Harmonic transition-state theory, on the adsorbates' own modes less a saddle's lowest, with those under 50 cm⁻¹ raised to that, and ideal gases with their full entropy. There's no tunnelling, and equivalent paths count once. Diffusion and a molecule's landing in its adsorbed state are assumed to have no barrier. An atom joins or leaves a solid, with no barrier, as a bare adatom. On a flat face a lone one usually lies well above the solid, so the last ligand may leave more easily at a real step or island. A metal atom can also do so with one of the face's O, as at a kink, and in a further run with one halogen. Either can give etching, which may or may not be real. Where DFT's layers of a compound film's own elements, or of Al or Zn, gather into islands, atoms also pass straight between those and the solids, which can speed etching as well as growth, though a step's values are a lone adatom's. Other atoms first have to leave theirs.", "simulation": "Our own mean-field rate equations, with 15 sites a nm² and nothing fitted to measurements, ran from the clean face for up to 100 cycles. Residues can go on building up for thousands, so even a growth that isn't marked as still changing may later fall, or stop. By-products never return, one with a metal, Si or B but no C or H leaves no faster than its vapour pressure in that functional allows (where it isn't also a reactant, and the calculated solids and 100 Pa of O2 can make it up; RPBE's is often many powers of ten above the others', and can give false etching), and the face keeps its structure. In a cycle, residues stay on top and block the face, and a solid that their chemical potentials favour is only noted. The precursor was also run by itself, on the steps that all its cycles on this face share, and once more with its metal's carbides, nitrides, oxides and phosphides free to grow and one atomic layer of the film within reach. Any carbon of its own can also become graphite, with no barrier, in a third such run, and in no other. In those three its own O, and its N except on a nitride, are crowded as its other fragments are. No other solid has a surface of its own, so the model can miss the growth of an oxide that ends a real window. The cycles ended sooner only where they repeated exactly, or were very slow to integrate. Any others are marked as still changing if their deposit varied by over 5% plus 0.005 atoms a nm² in the last 30, unless they swing. A swing's mean can depend on the time steps. Bare foreign adatoms that are under 1e-20 a site name no solid, unless the face also holds islands of them, or bare carbon chains.", "crowding": "A fragment's binding weakens as in DFT's layers of it, or of one with the same two or more atoms other than H, and steeply beyond the densest, which a small cell can make too sharp for a large ligand. Any other, and NH3, is raised by the layer's spreading pressure times its van der Waals footprint, and if it's volatile by at most its binding. Any attraction in DFT's layers is left out, unless single atoms gather into islands. A gas with a calculated vapour pressure counts as volatile above 1e-4 Pa, a sharp switch that can itself start or stop the growth. Only this cycle's own layers lend their curves, so another cycle on this face may crowd the same fragment differently. A molecule that may lie on top of the layer takes almost no room, so one that evaporates slowly can pile up past a layer. A metal complex's saddle is raised as its reactants are, and any other by the mean of its two sides. There are no hydrogen bonds between unlike species, so NH3 and H2O are hindered too much. In 5678 of our rev-vdW-DF2 calculations of a fragment or a saddle in a layer of another, made after this rule was chosen, the mean rise was 0.52 eV, and 0.80 eV by this rule, whose mean error was 0.50 eV (77% of the rises' mean size). 40% of those layers were of O, CO, Cl or F, and 75% on pure metals. A full layer can jam, since a step's products need their whole size in it, which can give a false lack of growth. Growth can be very sensitive to those sizes: making one residue 7% smaller cut one cycle's a hundredfold, and giving fragments that differ only in H their own sizes, in place of one, moved some onsets by over 200 K, in several functionals alike. The model also assumes that H crowds only H, that bare metal atoms crowd only each other, that a co-reactant's own O, N, halogen, Si, B, Al or Zn species crowd only each other (but for O beside a halide or oxide precursor), and that all the rest crowd each other. In DFT's layers those groups do crowd each other. The assumption stands in for a real layer's defects and for reactions on top of it, so the groups' amounts can add up to more than a real face holds. One further run has a single group. Where a layer was calculated in two cells, and its lone fragment binds more strongly in the wider one than in the narrower, that gain is left out, as is any smaller repulsion."}, "checks_against_measurements": ["This model missed our pass mark against published processes (70% of each outcome right, and temperatures within 50 K, better than guessing their median and 75% in order). So did an earlier version, whose cases guided its changes. It ran at its own doses, on flat faces, and is fitted to no case, but wasn't built blind to any. Growth counted, self-limited or not, at any temperature that the paper tried, unless one foreign solid stayed favoured. The figures are rev-vdW-DF2's. Its new cases are too few for a pass. Of 6 processes that grew the metal, it grew it in 3, but all of those are just old cases with one more dose. In 6 that grew an oxide or a nitride, it grew no metal, but nothing else either. For 7 precursors, its temperatures of decomposition were a mean 219 K from the published ones (42% of the absolute temperature; +162 K with its sign), or 120 K (23%; +40 K) if their carbon can become graphite, against 85 K for guessing their median. Many of the published ones are only upper bounds, and one is disputed. On the old cases, which are no test of the changes, it grew the metal in 19 of the 24 that did (RPBE in 4, and rev-vdW-DF2 in 2 if every adsorbate crowds every other), and wrongly in 3 of the 11 that didn't. It was off by 78 K (16%; +58 K) in 18 lowest reported temperatures of growth, against 47 K for guessing, and by 267 K (50%; +255 K) in 8 of decomposition, or 126 K (24%; +37 K) with graphite, against 86 K. Temperatures outside 50 to 650 °C count as those ends, and without graphite 9 of the 15 precursors didn't decompose below 650 °C. Most of the processes that grew the metal burn the ligands of Ru, Rh or Ir, and none confirms the model's growth from a chloride, or of a silicide or an aluminide.", "Against the tabulated enthalpies of 26 whole reactions of 12 precursors (halides, carbonyls and RuO₄), for each molecule of precursor, the mean absolute error was 1.57 eV (47% of the mean size) in rev-vdW-DF2, 1.59 (47%) in r²SCAN+rVV10, 1.94 (57%) in optB88-vdW and 1.76 (52%) in RPBE. Every one was too far uphill in every method, so the methods' spread doesn't show this error. VASP repeated three of them in all but RPBE, and was a further 0.05 to 0.36 eV uphill (2% to 13% of the error). In rev-vdW-DF2, 93 differences between them of over 0.3 eV (5.1 on average) were 15% off, and 95% had the right sign. So rev-vdW-DF2 missed our pass mark (0.5 eV and 15%). For 3 that burn two precursors' ligands, the mean absolute error was 5.53 eV (8.9% of the mean size) in rev-vdW-DF2, 4.46 (7.1%) in r²SCAN+rVV10, 5.67 (9.1%) in optB88-vdW and 4.88 (7.8%) in RPBE. So rev-vdW-DF2 missed our pass mark (the same).", "Against 15 barriers of small molecules on Ru, Rh, Ir and NiAl, derived from measurements (three are those of functionals that match molecular beams, one of them RPBE), the mean absolute error was 0.41 eV (46% of the mean size) in rev-vdW-DF2, 0.50 (55%) in r²SCAN+rVV10, 0.35 (39%) in optB88-vdW and 0.16 (18%) in RPBE. On average rev-vdW-DF2 put the 7 from the gas 0.56 eV (77%) too low, the 5 splittings on the surface 0.29 eV (31%) too low and the 3 recombinations 0.28 eV (22%) too high. In rev-vdW-DF2, 29 differences between them of over 0.2 eV (0.87 on average) were 58% off, and 86% had the right sign. So rev-vdW-DF2 missed our pass mark (0.2 eV and 25%, with differences under 50% off and 85% right in sign). RPBE met it. Trends between faces are barely tested. No measured case had a halogen, a precursor or a large ligand, or was on Mo or a silicide.", "Against 9 binding energies of H, O and small molecules on Ru, Rh and Ir, derived from measurements, the mean absolute error was 0.33 eV (29% of the mean size) in rev-vdW-DF2, 0.49 (43%) in r²SCAN+rVV10, 0.33 (29%) in optB88-vdW and 0.29 (25%) in RPBE. In rev-vdW-DF2, all of them were too strong. RPBE's error is mostly that of NH₃ and two alkanes, which it binds too weakly or not at all. In rev-vdW-DF2, 7 differences between them of over 0.2 eV (0.61 on average) were 25% off, and 100% had the right sign. So rev-vdW-DF2 missed our pass mark (0.2 eV and 25%, with differences under 50% off and 85% right in sign). Trends between faces are barely tested. No measured case had a halogen, a precursor or a large ligand, or was on Mo or a compound."], "this_network": {"fragments": 54, "steps": {"with a saddle": 69, "with no saddle on their lowest proposed path": 1}, "layers": 8}, "how_steps_are_given": "Each functional's list is the reaction energy and the barrier (electronic, in eV), and log10 of the rate constant per second at 200, 300 and 400 °C. All are for the bare face, and count from reactants that lie apart, so crowding changes them. A rate is the constant times each reactant's coverage, and a landing's is for one site at its dose's pressure. The bonds and the prefactor are rev-vdW-DF2's, and the prefactor goes with the electronic barrier at 300 °C. The lists of fastest steps rank only scissions, chosen transfers and desorption, and not additions or most other reverse steps, which may be faster.", "cycle": {"simulation": "rev-vdW-DF2's at 350 °C", "outcome": "self-limited growth", "its last cycle's balance for each Rh atom, to two figures, without traces but with side reactions, which an endless supply of gas can make huge": "Rh(MeCp)(chd)(g) → Rh(s) + 0.91 cyclo[C(CH2)CHCHCHCH](g) + 0.92 C6H6(g) + 0.13 H2(g) + 0.89 CH4(g)", "doubt": "For its gases to leave at 350 °C, the model's crowding has to weaken their binding: cyclo[C(CH2)CHCHCHCH]'s by at least 1.3 eV. On a real face they may stay, or react in another way.", "route": "One closed route along that cycle's net flows, for one unit of Rh. Others run beside it, so its net reaction needn't be the balance. On balance this route takes up no H2.", "net": {"reaction": "Rh(MeCp)(chd)(g) → Rh(s) + 5/6 cyclo[C(CH2)CHCHCHCH](g) + C6H6(g) + CH4(g)", "electronic energy, and free energy at 200, 300 and 400 °C with each gas at 1 bar, in eV": {"rev-vdW-DF2": [-0.18, -1.65, -1.93, -2.2], "r²SCAN+rVV10": [-0.05, -1.51, -1.79, -2.07], "optB88-vdW": [-0.34, -1.81, -2.09, -2.37], "RPBE": [-0.56, -2.03, -2.31, -2.58]}, "agreement": "The functionals agree on the sign at 300 °C, where they differ by up to 0.52 eV, or 26% of its mean size.", "by_other_methods": {"about": "Enthalpy at 298 K, partly from measurement. The gases and the solid's free atoms are in each method, in Gaussians, with rev-vdW-DF2's vibrations. The atoms condense by their elements' measured enthalpies of sublimation (CRC Handbook, 2000), and a compound forms from its elements in rev-vdW-DF2. It has no spin–orbit coupling, whose lowering of a heavy atom would put deposition further downhill. No rate or simulation uses it. Against the tabulated enthalpies of 12 reductions of gaseous halides and oxides by H₂, the mean absolute error was 0.46 eV (20% of the mean size) in ωB97M-V, 0.55 (23%) in ωB97M(2) and 0.35 (15%) in CCSD(T). So ωB97M-V missed our pass mark (0.5 eV and 15%). On the 26 reactions by which the slabs' methods were checked, the mean absolute error was 0.72 eV (21% of the mean size) in ωB97M-V, 0.85 (25%) in ωB97M(2) and 0.32 (9.4%) in CCSD(T). On the 3 that burn ligands, the mean absolute error was 1.68 eV (2.7% of the mean size) in ωB97M-V, 1.68 (2.7%) in ωB97M(2) and 0.32 (2.1%) in CCSD(T) (on the 1 that gave a value). No scored case had Rh or Ir.", "enthalpy_at_25_°C_eV": {"CCSD(T)": -0.09, "ωB97M-V": -0.58, "ωB97M(2)": 0.18}}}, "doses": [{"dose": "Rh(MeCp)(chd)", "sum": "Rh(MeCp)(chd)(g) → Rh(s) + 5/6 cyclo[C(CH2)CHCHCHCH](g) + C6H6(g) + 1/6 CCHCHCHC* + 7/4 H2(g) + 1/6 C*", "steps": [{"step": "Rh(MeCp)(chd)(g) → Rh(MeCp)(chd)*", "rev-vdW-DF2": [-3.31, 0.0, 3.7, 3.7, 3.6], "r²SCAN+rVV10": [-3.96, 0.0, 3.7, 3.7, 3.6], "optB88-vdW": [-3.23, 0.0, 3.7, 3.7, 3.6], "RPBE": [0.03, 0.03, -2.2, -2.2, -2.2]}, {"step": "Rh(MeCp)(chd)* → Rh(chd)* + (MeCp)*", "note": "Its top is the highest of several saddles.", "rev-vdW-DF2": [-1.84, 0.05, 12.4, 12.4, 12.5], "r²SCAN+rVV10": [-1.82, 0.05, 12.3, 12.4, 12.5], "optB88-vdW": [-1.88, 0.04, 12.4, 12.5, 12.5], "RPBE": [-2.44, 0.02, 12.6, 12.6, 12.7], "bonds_at_the_saddle": "Rh–C 2.21 Å", "log10_prefactor": 12.8}, {"step": "Rh(chd)* → Rh(cyclo[CH2CHCHCHCHCH])* + H*", "rev-vdW-DF2": [-0.44, 0.32, 10.6, 11.0, 11.3], "r²SCAN+rVV10": [-0.55, 0.3, 10.8, 11.2, 11.5], "optB88-vdW": [-0.35, 0.41, 9.7, 10.3, 10.7], "RPBE": [-0.31, 0.42, 9.5, 10.1, 10.6], "bonds_at_the_saddle": "C–H 1.46 Å", "log10_prefactor": 13.8}, {"step": "Rh(cyclo[CH2CHCHCHCHCH])* → Rh* + cyclo[CH2CHCHCHCHCH]*", "rev-vdW-DF2": [0.07, 0.62, 6.4, 7.5, 8.3], "r²SCAN+rVV10": [0.1, 0.65, 6.0, 7.2, 8.0], "optB88-vdW": [0.05, 0.59, 6.7, 7.8, 8.5], "RPBE": [0.08, 0.61, 6.4, 7.5, 8.3], "bonds_at_the_saddle": "Rh–C 3.25 Å", "log10_prefactor": 12.9}, {"step": "cyclo[CH2CHCHCHCHCH]* → C6H6* + H*", "rev-vdW-DF2": [-0.6, 0.38, 10.1, 10.6, 11.0], "r²SCAN+rVV10": [-0.7, 0.34, 10.5, 10.9, 11.3], "optB88-vdW": [-0.55, 0.46, 9.2, 9.8, 10.3], "RPBE": [-0.49, 0.5, 8.7, 9.5, 10.1], "bonds_at_the_saddle": "C–H 1.44 Å", "log10_prefactor": 13.9}, {"step": "(MeCp)* → cyclo[C(CH2)CHCHCHCH]* + H*", "rev-vdW-DF2": [-0.31, 0.41, 9.5, 10.0, 10.4], "r²SCAN+rVV10": [-0.43, 0.33, 10.4, 10.7, 11.0], "optB88-vdW": [-0.26, 0.5, 8.5, 9.2, 9.7], "RPBE": [0.0, 0.62, 7.2, 8.1, 8.8], "bonds_at_the_saddle": "C–H 1.46 Å", "log10_prefactor": 13.6}, {"step": "cyclo[C(CH2)CHCHCHCH]* → cyclo[C(CH)CHCHCHCH]* + H*", "times": "1/6", "rev-vdW-DF2": [0.32, 0.77, 5.9, 7.1, 7.9], "r²SCAN+rVV10": [0.23, 0.75, 6.0, 7.2, 8.0], "optB88-vdW": [0.44, 0.87, 4.8, 6.2, 7.1], "RPBE": [0.47, 0.86, 4.9, 6.2, 7.2], "bonds_at_the_saddle": "C–H 1.68 Å", "log10_prefactor": 13.8}, {"step": "cyclo[C(CH2)CHCHCHCH]* → cyclo[C(CH2)CHCHCHCH](g)", "times": "5/6", "rev-vdW-DF2": [3.72, 3.72, -20.9, -14.1, -9.3], "r²SCAN+rVV10": [4.19, 4.19, -25.9, -18.2, -12.8], "optB88-vdW": [3.58, 3.58, -19.4, -12.8, -8.3], "RPBE": [2.05, 2.05, -3.1, 0.6, 3.2], "log10_prefactor": 18.6}, {"step": "C6H6* → C6H6(g)", "rev-vdW-DF2": [2.54, 2.54, -9.5, -4.9, -1.7], "r²SCAN+rVV10": [2.94, 2.94, -13.8, -8.4, -4.6], "optB88-vdW": [2.4, 2.4, -8.0, -3.7, -0.6], "RPBE": [0.98, 0.98, 7.2, 8.9, 10.1], "log10_prefactor": 17.5}, {"step": "cyclo[C(CH)CHCHCHCH]* → cyclo[C(C)CHCHCHCH]* + H*", "times": "1/6", "rev-vdW-DF2": [-0.41, 0.21, 11.8, 12.0, 12.2], "r²SCAN+rVV10": [-0.46, 0.21, 11.8, 12.0, 12.2], "optB88-vdW": [-0.39, 0.26, 11.3, 11.6, 11.8], "RPBE": [-0.4, 0.24, 11.5, 11.8, 12.0], "bonds_at_the_saddle": "C–H 1.53 Å", "log10_prefactor": 13.9}, {"step": "cyclo[C(C)CHCHCHCH]* → cyclo[C(C)CCHCHCH]* + H*", "times": "1/6", "rev-vdW-DF2": [0.27, 0.82, 5.4, 6.7, 7.7], "r²SCAN+rVV10": [0.07, 0.72, 6.4, 7.6, 8.4], "optB88-vdW": [0.41, 0.91, 4.5, 6.0, 7.1], "RPBE": [0.58, 0.85, 5.1, 6.5, 7.5], "bonds_at_the_saddle": "C–H 1.63 Å", "log10_prefactor": 14.0}, {"step": "cyclo[C(C)CCHCHCH]* → CCHCHCHCC*", "times": "1/6", "rev-vdW-DF2": [-0.44, 0.71, 6.2, 7.4, 8.3], "r²SCAN+rVV10": [-0.43, 0.74, 5.8, 7.2, 8.1], "optB88-vdW": [-0.44, 0.74, 5.8, 7.2, 8.1], "RPBE": [-0.54, 0.72, 6.0, 7.3, 8.3], "bonds_at_the_saddle": "C–C 2.00 Å", "log10_prefactor": 13.7}, {"step": "CCHCHCHCC* → CCHCHCHC* + C*", "times": "1/6", "rev-vdW-DF2": [-0.65, 1.23, 0.7, 2.9, 4.5], "r²SCAN+rVV10": [-0.75, 1.29, 0.1, 2.5, 4.1], "optB88-vdW": [-0.59, 1.25, 0.5, 2.8, 4.4], "RPBE": [-0.55, 1.14, 1.6, 3.7, 5.2], "bonds_at_the_saddle": "C–C 1.97 Å", "log10_prefactor": 13.8}, {"step": "2 H* → H2*, with no saddle by assumption", "times": "7/4", "note": "Many starts of H2* fell apart as they relaxed on the learned potential PET-MAD, so the simulation lets it split and rejoin with no saddle, beside any path that has one. DFT didn't test that.", "reaction_energy_eV": {"rev-vdW-DF2": 0.54, "r²SCAN+rVV10": 0.6, "optB88-vdW": 0.52, "RPBE": 0.48}}, {"step": "H2* → H2(g)", "times": "7/4", "rev-vdW-DF2": [0.59, 0.59, 8.3, 9.3, 10.0], "r²SCAN+rVV10": [0.75, 0.75, 6.5, 7.8, 8.7], "optB88-vdW": [0.52, 0.52, 9.0, 9.8, 10.4], "RPBE": [0.38, 0.38, 10.5, 11.1, 11.5], "log10_prefactor": 14.4}, {"step": "Rh* → Rh(s)", "reaction_energy_eV": {"rev-vdW-DF2": -0.4, "r²SCAN+rVV10": -0.39, "optB88-vdW": -0.38, "RPBE": -0.34}}]}, {"dose": "H2", "sum": "1/6 CCHCHCHC* + 7/4 H2(g) + 1/6 C* → CH4(g)", "steps": [{"step": "CCHCHCHC* → CHCHC* + CHC*", "times": "1/6", "rev-vdW-DF2": [-0.08, 1.17, 1.4, 3.5, 5.0], "r²SCAN+rVV10": [-0.24, 1.15, 1.6, 3.7, 5.1], "optB88-vdW": [-0.01, 1.24, 0.7, 2.9, 4.4], "RPBE": [-0.09, 1.22, 0.9, 3.0, 4.6], "bonds_at_the_saddle": "C–C 2.01 Å", "log10_prefactor": 13.8}, {"step": "CHCHC* → CHC* + CH*", "times": "1/6", "rev-vdW-DF2": [-0.37, 1.21, 0.7, 2.9, 4.4], "r²SCAN+rVV10": [-0.51, 1.26, 0.2, 2.5, 4.1], "optB88-vdW": [-0.24, 1.28, -0.1, 2.3, 3.9], "RPBE": [-0.22, 1.25, 0.3, 2.5, 4.1], "bonds_at_the_saddle": "C–C 1.70 Å", "log10_prefactor": 13.5}, {"step": "H2(g) → H2*", "times": "7/4", "rev-vdW-DF2": [-0.59, 0.0, 5.8, 5.7, 5.7], "r²SCAN+rVV10": [-0.75, 0.0, 5.8, 5.7, 5.7], "optB88-vdW": [-0.52, 0.0, 5.8, 5.7, 5.7], "RPBE": [-0.38, 0.0, 5.8, 5.7, 5.7]}, {"step": "CHC* → CH* + C*", "times": "1/3", "rev-vdW-DF2": [-0.02, 1.45, -1.7, 0.9, 2.8], "r²SCAN+rVV10": [-0.16, 1.52, -2.4, 0.3, 2.3], "optB88-vdW": [0.11, 1.52, -2.4, 0.3, 2.3], "RPBE": [0.09, 1.49, -2.1, 0.6, 2.5], "bonds_at_the_saddle": "C–C 1.91 Å", "log10_prefactor": 13.7}, {"step": "H2* → 2 H*, with no saddle by assumption", "times": "7/4", "note": "Many starts of H2* fell apart as they relaxed on the learned potential PET-MAD, so the simulation lets it split and rejoin with no saddle, beside any path that has one. DFT didn't test that.", "reaction_energy_eV": {"rev-vdW-DF2": -0.54, "r²SCAN+rVV10": -0.6, "optB88-vdW": -0.52, "RPBE": -0.48}}, {"step": "C* + H* → CH*", "times": "1/2", "rev-vdW-DF2": [0.16, 0.88, 4.0, 5.6, 6.7], "r²SCAN+rVV10": [0.24, 0.96, 3.1, 4.9, 6.1], "optB88-vdW": [0.09, 0.9, 3.7, 5.4, 6.5], "RPBE": [0.11, 0.88, 3.9, 5.5, 6.7], "bonds_at_the_saddle": "C–H 1.37 Å", "log10_prefactor": 13.3}, {"step": "CH* + H* → CH2*", "rev-vdW-DF2": [0.55, 0.77, 4.7, 6.1, 7.2], "r²SCAN+rVV10": [0.7, 0.88, 3.5, 5.2, 6.3], "optB88-vdW": [0.4, 0.73, 5.1, 6.5, 7.5], "RPBE": [0.29, 0.64, 6.1, 7.3, 8.2], "bonds_at_the_saddle": "C–H 1.49 Å", "log10_prefactor": 12.9}, {"step": "CH2* + H* → CH3*", "rev-vdW-DF2": [0.07, 0.48, 7.8, 8.7, 9.4], "r²SCAN+rVV10": [0.1, 0.51, 7.4, 8.4, 9.1], "optB88-vdW": [0.07, 0.49, 7.7, 8.6, 9.3], "RPBE": [0.03, 0.45, 8.0, 8.9, 9.6], "bonds_at_the_saddle": "C–H 1.68 Å", "log10_prefactor": 12.9}, {"step": "CH3* + H* → CH4*", "rev-vdW-DF2": [0.29, 0.75, 5.5, 6.9, 8.0], "r²SCAN+rVV10": [0.37, 0.85, 4.5, 6.1, 7.3], "optB88-vdW": [0.2, 0.73, 5.7, 7.2, 8.2], "RPBE": [0.08, 0.65, 6.6, 7.9, 8.8], "bonds_at_the_saddle": "C–H 1.56 Å", "log10_prefactor": 13.5}, {"step": "CH4* → CH4(g)", "rev-vdW-DF2": [0.24, 0.24, 11.2, 11.5, 11.7], "r²SCAN+rVV10": [0.36, 0.36, 9.9, 10.4, 10.8], "optB88-vdW": [0.25, 0.25, 11.1, 11.4, 11.6], "RPBE": [-0.14, 0.0, 13.0, 13.1, 13.1], "log10_prefactor": 13.6}]}]}, "competing_reactions": {"fastest_steps_of_each_reactant_and_ligand": {"Rh(MeCp)(chd)*": [{"step": "Rh(MeCp)(chd)* → Rh(chd)* + (MeCp)*", "values": "as above"}, {"step": "Rh(MeCp)(chd)* → Rh(cyclo[CH2CHCHCHCHCH])(MeCp)* + H*", "note": "Its top is the highest of several saddles.", "rev-vdW-DF2": [-1.94, 0.25, 10.4, 10.9, 11.2], "r²SCAN+rVV10": [-2.05, 0.36, 9.2, 9.9, 10.4], "optB88-vdW": [-1.89, 0.22, 10.7, 11.2, 11.5], "RPBE": [-2.2, 0.0, 13.0, 13.1, 13.1], "bonds_at_the_saddle": "C–H 1.11 Å", "log10_prefactor": 13.1}, {"step": "Rh(MeCp)(chd)* → Rh(MeCp)* + chd*", "note": "Its top is the highest of several saddles.", "rev-vdW-DF2": [-1.98, 0.25, 10.3, 10.8, 11.2], "r²SCAN+rVV10": [-2.0, 0.36, 9.2, 9.9, 10.4], "optB88-vdW": [-2.03, 0.22, 10.7, 11.1, 11.4], "RPBE": [-2.69, 0.0, 13.0, 13.1, 13.1], "bonds_at_the_saddle": "Rh–C 2.13 Å", "log10_prefactor": 13.1}, {"step": "Rh(MeCp)(chd)* → Rh(MeCp)(chd)(g)", "rev-vdW-DF2": [3.31, 3.31, -16.6, -10.4, -6.1], "r²SCAN+rVV10": [3.96, 3.96, -23.6, -16.1, -10.9], "optB88-vdW": [3.23, 3.23, -15.8, -9.7, -5.5], "RPBE": [-0.03, 0.0, 13.0, 13.1, 13.1], "log10_prefactor": 18.7}], "H2*": [{"step": "H2* → 2 H*", "rev-vdW-DF2": [-0.54, 0.01, 13.0, 13.1, 13.1], "r²SCAN+rVV10": [-0.6, 0.0, 13.0, 13.1, 13.1], "optB88-vdW": [-0.52, 0.03, 13.0, 13.1, 13.1], "RPBE": [-0.48, 0.02, 13.0, 13.1, 13.1], "bonds_at_the_saddle": "H–H 1.06 Å", "log10_prefactor": 13.2}, {"step": "H2* → H2(g)", "values": "as above"}], "(MeCp)*": [{"step": "(MeCp)* → cyclo[C(CH2)CHCHCHCH]* + H*", "values": "as above"}], "chd*": [{"step": "chd* → cyclo[CH2CHCHCHCHCH]* + H*", "rev-vdW-DF2": [-0.32, 0.42, 9.5, 10.1, 10.5], "r²SCAN+rVV10": [-0.4, 0.4, 9.8, 10.3, 10.6], "optB88-vdW": [-0.24, 0.52, 8.5, 9.2, 9.7], "RPBE": [-0.09, 0.6, 7.6, 8.5, 9.1], "bonds_at_the_saddle": "C–H 1.46 Å", "log10_prefactor": 13.8}, {"step": "chd* → chd(g)", "rev-vdW-DF2": [2.94, 2.94, -13.0, -7.6, -3.9], "r²SCAN+rVV10": [3.33, 3.33, -17.1, -11.1, -6.8], "optB88-vdW": [2.88, 2.88, -12.4, -7.2, -3.5], "RPBE": [1.52, 1.52, 2.1, 4.8, 6.7], "log10_prefactor": 18.2}]}, "the_precursor_alone": {"about": "One dose and purge of the precursor on the clean face at 400 °C, in rev-vdW-DF2's simulation.", "gases_given_off_less_taken_up_per_nm2": {"H2(g)": 24, "Rh(MeCp)(chd)(g)": -14, "C6H6(g)": 12, "cyclo[C(CH2)CHCHCHCH](g)": 12, "chd(g)": 0.57}, "left_on_each_nm2": {"CCHCHCHC*": 3.0, "C*": 1.0, "C2*": 0.44, "CHCHC*": 0.056}, "doubt": "For its gases to leave at 400 °C, the model's crowding has to weaken their binding: cyclo[C(CH2)CHCHCHCH]'s by at least 1.1 eV. On a real face they may stay, or react in another way.", "one_of_its_routes": "Rh(MeCp)(chd)(g) → Rh(s) + cyclo[C(CH2)CHCHCHCH](g) + C6H6(g) + 3/2 H2(g)", "steps": [{"step": "Rh(MeCp)(chd)(g) → Rh(MeCp)(chd)*", "values": "as above"}, {"step": "Rh(MeCp)(chd)* → Rh(chd)* + (MeCp)*", "values": "as above"}, {"step": "Rh(chd)* → Rh(cyclo[CH2CHCHCHCHCH])* + H*", "values": "as above"}, {"step": "Rh(cyclo[CH2CHCHCHCHCH])* → Rh* + cyclo[CH2CHCHCHCHCH]*", "values": "as above"}, {"step": "cyclo[CH2CHCHCHCHCH]* → C6H6* + H*", "values": "as above"}, {"step": "(MeCp)* → cyclo[C(CH2)CHCHCHCH]* + H*", "values": "as above"}, {"step": "cyclo[C(CH2)CHCHCHCH]* → cyclo[C(CH2)CHCHCHCH](g)", "values": "as above"}, {"step": "C6H6* → C6H6(g)", "values": "as above"}, {"step": "2 H* → H2*, with no saddle by assumption", "times": "3/2", "values": "as above"}, {"step": "H2* → H2(g)", "times": "3/2", "values": "as above"}, {"step": "Rh* → Rh(s)", "values": "as above"}]}, "by_thermodynamics": {"about": "Each reactant's most favourable overall reaction by itself or with the film, whatever its rate, among the calculated solids and this network's gases, by rev-vdW-DF2's free energy at 300 °C.", "Rh(MeCp)(chd)": {"reaction": "Rh(MeCp)(chd)(g) → Rh(s) + 33/4 C(s) + 15/4 CH4(g)", "electronic energy, and free energy at 200, 300 and 400 °C with each gas at 1 bar, in eV": {"rev-vdW-DF2": [-4.95, -6.7, -7.03, -7.34], "r²SCAN+rVV10": [-5.11, -6.86, -7.19, -7.49], "optB88-vdW": [-5.15, -6.9, -7.22, -7.53], "RPBE": [-4.02, -5.77, -6.1, -6.41]}, "agreement": "The functionals agree on the sign at 300 °C, where they differ by up to 1.12 eV, or 16% of its mean size."}, "H2": "none"}, "decomposition_in_the_gas": {"method": "Single points in Gaussian bases in our DFT code, on PBE0-D3(BJ) structures, for the single steps that a search with the learned potential OrbMol-v2 found likeliest. Saddles have transition-state theory's rates, and bonds that break without one a ceiling, from rejoining at every collision. The rates are for 10 Pa of the vapour in 100 Pa of N2, and are forward ones alone, so less is lost where the products rejoin. Surfaces, chains and routes of several steps aren't counted, and can be far faster. Against 5 measured rates of silanes' and aluminium alkyls' eliminations at high pressure, the rates were off by a mean factor of 18.1 in ωB97M-V, 19.8 in PBE0-D3(BJ) and 86.0 in r²SCAN-D4. As free-energy barriers, in ωB97M-V, 8 differences between them of over 0.2 eV (0.68 on average) were 29% off, and 100% had the right sign. So ωB97M-V missed our pass mark (tenfold, with differences under 50% off and 85% right in sign). No transition metal's rate was checked, nor the slowing at low pressure. These rates aren't in the simulation.", "Rh(MeCp)(chd)": {"fastest_at_400_°C": "Rh(MeCp)(chd) → Rh(MeCp) + chd", "doubts": ["A cyclic diene can pass its hydrogens to the metal and on to another ligand, or lose them as H2, in several steps, which the total lacks.", "Some of these results are doubtful; see the notes after them."], "log10 of a ceiling on the calculated channels' forward rate per second at 200, 300 and 400 °C": {"ωB97M-V": [-13.5, -7.5, -3.3], "PBE0-D3(BJ)": [-15.7, -9.3, -4.8], "r²SCAN-D4": [-18.0, -11.2, -6.4], "ωB97M(2)": [-20.7, -13.4, -8.3], "CCSD(T)": [-19.2, -12.2, -7.3]}, "notes_on_the_results": {"doubts": ["The fastest channel, Rh(MeCp)(chd) → Rh(MeCp) + chd, needs a change of spin, so its real rate may be lower by many powers of ten.", "ωB97M-V's energy of Rh(MeCp)(chd) → Rh(MeCp) + chd is 52 kJ/mol below CCSD(T)'s 373 (both electronic), so the main value is unsure."]}}, "H2": {"fastest_at_400_°C": "H2 → 2 H", "log10 of a ceiling on the calculated channels' forward rate per second at 200, 300 and 400 °C": {"ωB97M-V": [-39.8, -31.6, -25.8], "PBE0-D3(BJ)": [-38.0, -30.1, -24.5], "r²SCAN-D4": [-39.4, -31.3, -25.6], "ωB97M(2)": [-39.8, -31.6, -25.8], "CCSD(T)": [-40.2, -31.9, -26.1]}}}}, "simulated_growth": {"about": "Simulated every 25 °C. Growth is the metal's atoms a nm² in the last cycle, and counts from 0.15. It's unlimited, as in chemical vapour deposition, if it's over 30 or if a dose of the precursor by itself still deposits over a quarter as much after 200 to 1,900 s of it, on the shared steps, which lack any traps or routes that this cycle's add. That deposit may then still be changing, by tenfold or more. What one reactant deposits otherwise is named at about that share, and etching is a net loss of the metal. Such rates assume an endless supply of gas. Self-limited growth needn't be saturated, since the cycle may clear the residues that stop a reactant by itself. A window is where growth is self-limited, the metal's share of the deposit is within 9 at.% of the film's, the precursor doesn't go on depositing with its residues, and no foreign solid is named. One is named only if it's favoured at the end of every dose (in unlimited growth, of the precursor's), among the elements and the incomplete set of compounds, nearly all binary, that were calculated. The face also has to hold over one atom a nm² of each of its foreign elements, even if only in whole ligands, so a solid may be favoured within a window too. Of several, the one that gains most for each of its atoms is named, though another may be more stable. Wherever growth passed those tests as self-limited, up to five cycles were also run with the precursor's dose 100 times as long, and likewise with that of any co-reactant with Al or Zn. The precursor's part of a deposit is its metal, and that co-reactant's is all the rest. Unless that part was then under 4.5 atoms a nm², or under 7.5 times the usual growth, whole runs followed with the dose 10 and 100 times as long, and one that swings gives its mean. A rise from one length to the next is steep if each usual dose's length adds over 0.15 atoms a nm², and over a quarter of the usual growth. Growth doesn't count as self-limited where that part passes 45 atoms a nm² (80 for the precursor on a metal, with a co-reactant of Si or B, or with one of Al or Zn where the precursor alone deposits under 0.15) with or after a steep rise, even if it then levels off. Where the hundredfold dose gave under 45, but over 13.5 and over 22.5 times the usual growth, a dose 1,000 times as long was run too, which counts only if its own rise is steep. All those runs start from the clean face, which a longer dose can poison sooner, so a rise can be missed. The amounts are given up to 400 °C, and not for the further runs. All four functionals put every checked deposition from a halide, a carbonyl or RuO4 too far uphill, by about half of its enthalpy's mean size, so a lack of growth, or etching, may be false even where they agree.", "doubt": "At 475 °C in optB88-vdW the deposit rises in step with the precursor's dose, though the precursor alone deposits almost nothing. That run has only the shared steps, and may crowd the precursor's own O, N or Si differently, so either result may be false. In the model all sites are alike, and each fragment and top has the best place that was found, so on this face every site can act as the step's edge, and the terraces have no paths of their own. As the precursor lands, a ligand already lets go of much of its hold on the metal, so its binding includes that, and its first barriers aren't those of the whole molecule. Whether a search finds such a form is partly chance, and can make similar precursors' binding differ by over 2 eV. The precursor's carbon has no sink in the model's main runs, so any that stays shuts the face, and limits the growth by assumption. A lack of deposition by the precursor alone, or a window's upper end, is therefore no sign that it's stable. In the other limit, if its carbon can also become graphite with no barrier, which may be too easy, the precursor alone first goes on depositing at 100 °C in rev-vdW-DF2. Only bare C atoms and chains become graphite, so any other fragments can jam the face, and delay that by over 100 K. Growth counts as self-limited at 300 to 600 °C in rev-vdW-DF2; 275 and 500 to 550 °C in optB88-vdW, though it's unlimited at a lower temperature. Only thresholds tell the two apart, so it may still rise in step with the dose. Whether rev-vdW-DF2 has a window rests on which adsorbates are assumed to crowd each other.", "rev-vdW-DF2": {"outcomes": {"50 to 75 °C": "self-limited growth, with solid C favoured", "100 to 125 °C": "self-limited growth", "150 to 225 °C": "no growth of Rh", "250 to 275 °C": "unlimited growth, with solid C favoured", "300 °C": "self-limited growth, with solid C favoured", "325 to 600 °C": "self-limited growth", "625 to 650 °C": "unlimited growth, with solid C favoured"}, "°C": [100, 150, 200, 250, 300, 350, 400], "Rh in a cycle": [0.69, 0.059, 0.099, 0.16, 13, 18, 15], "Rh from the precursor alone, with no sink for its carbon": [0, 0.096, 0.22, 0.2, 0.082, 0, 0], "Rh from the precursor alone, if its residues can form solids, and its carbon graphite, with no barrier": [0.34, 0.021, 0.27, 16, 22, 29, 33], "atoms a nm² in a cycle with longer doses of Rh(MeCp)(chd)": {"50 °C, where a longer dose's amounts are still changing": {"times as long": [1, 10, 100], "Rh": [0.26, 0.6, 1.3]}, "75 °C, where a longer dose's amounts are still changing": {"times as long": [1, 10, 100], "Rh": [0.7, 3.1, 5.9]}, "100 °C, where a longer dose's amounts are still changing": {"times as long": [1, 10, 100], "Rh": [0.69, 4.7, 0.091]}, "125 °C, where a longer dose's amounts are still changing": {"times as long": [1, 10, 100], "Rh": [0.53, 0.11, 0.073]}}, "still_changing_in_the_last_cycle": "50 and 150 to 175 °C", "earlier_cycles_that_did_grow_where_the_last_doesn't,_if_ten_or_more": {"150 °C": 53, "175 °C": 20, "200 °C": 20, "225 °C": 27}, "C left in broken ligands by its first dose": [14, 14, 16, 16, 16, 17, 17]}, "r²SCAN+rVV10": {"outcomes": {"50 to 75 °C": "no growth of Rh, with solid C favoured", "100 °C": "self-limited growth, with solid C favoured", "125 to 150 °C": "self-limited growth", "175 to 300 °C": "no growth of Rh", "325 to 650 °C": "self-limited growth"}, "°C": [100, 150, 200, 250, 300, 350, 400], "Rh in a cycle": [0.23, 0.22, 0, 0.028, 0.062, 2.1, 3.2], "Rh from the precursor alone, with no sink for its carbon": [0, 0, 0, 0, 0, 0.028, 0.029], "Rh from the precursor alone, if its residues can form solids, and its carbon graphite, with no barrier": [0, 0.026, 0.016, 0.074, 5.8, 14, 23], "atoms a nm² in a cycle with longer doses of Rh(MeCp)(chd)": {"325 °C": {"times as long": [1, 10, 100], "Rh": [0.77, 1.5, 4.3]}, "350 °C": {"times as long": [1, 10, 100], "Rh": [2.1, 4.3, 21]}, "375 °C": {"times as long": [1, 10, 100], "Rh": [2.5, 7.2, 23]}, "400 °C": {"times as long": [1, 10, 100], "Rh": [3.2, 9.2, 24]}}, "still_changing_in_the_last_cycle": "125 to 175 °C", "earlier_cycles_that_did_grow_where_the_last_doesn't,_if_ten_or_more": {"175 °C": 36, "200 °C": 15}, "C left in broken ligands by its first dose": [20, 20, 20, 20, 19, 16, 16], "at_75_°C_where_the_cycles_give_no_growth": {"left_on_each_nm2": {"H*": 5.7, "CCHCHCHCC*": 3.4}, "most_limiting_step": "cyclo[C(CH2)CHCHCHCH]* → cyclo[C(CH2)CHCHCHCH](g), in the dose and purge of Rh(MeCp)(chd). Its barrier on the bare face is 4.19 eV. Made ten times faster both ways, it raises the growth a few cycles later from 0.028 to 0.085, the most of 13 tried that pile up no residue. Over the last 20 of 200 more cycles the mean growth is 0.085 with that haste, and 0.028 without."}}, "optB88-vdW": {"outcomes": {"50 to 250 °C": "unlimited growth, with solid C favoured", "275 °C": "self-limited growth, with solid C favoured", "300 to 425 °C": "unlimited growth, with solid C favoured", "450 to 475 °C": "growth; the deposit rises steeply with a longer dose of Rh(MeCp)(chd), to several layers", "500 to 550 °C": "self-limited growth", "575 to 650 °C": "unlimited growth, with solid C favoured"}, "°C": [100, 150, 200, 250, 300, 350, 400], "Rh in a cycle": [610, 0.62, 0.43, 0.81, 38, 42, 35], "Rh from the precursor alone, with no sink for its carbon": [370, 2.0, 1.9, 1.1, 0.099, 0, 0], "Rh from the precursor alone, if its residues can form solids, and its carbon graphite, with no barrier": [370, 0.21, 2.2, 9.6, 46, 61, 74], "atoms a nm² in a cycle with longer doses of Rh(MeCp)(chd)": {"275 °C": {"times as long": [1, 10, 100], "Rh": [27, 66, 220]}}, "still_changing_in_the_last_cycle": "125 to 225 °C", "C left in broken ligands by its first dose": [14, 14, 16, 16, 17, 18, 18]}, "RPBE": {"outcomes": {"50 °C": "no growth of Rh", "75 °C": "no growth of Rh, with solid C favoured", "100 to 650 °C": "no growth of Rh"}, "°C": [100, 150, 200, 250, 300, 350, 400], "Rh in a cycle": [0.033, 0.034, 0.071, 0.071, 0.059, 0.055, 0.059], "Rh from the precursor alone, with no sink for its carbon": [0.033, 0.034, 0.037, 0.04, 0.047, 0.052, 0.059], "Rh from the precursor alone, if its residues can form solids, and its carbon graphite, with no barrier": [0.033, 0.034, 0.037, 0.04, 0.047, 0.052, 0.059], "C left in broken ligands by its first dose": [0.84, 0.68, 0.64, 0.62, 0.63, 0.64, 0.67], "at_400_°C_where_the_cycles_give_no_growth": {"left_on_each_nm2": {"C*": 0.92, "Rh*": 0.079}, "most_limiting_step": "Rh(MeCp)(chd)(g) → Rh(MeCp)(chd)*, in the dose and purge of Rh(MeCp)(chd). Its barrier on the bare face is 0.03 eV. Made ten times faster both ways, it raises the growth a few cycles later from 0.059 to 0.16, the most of 28 tried that pile up no residue. Over the last 20 of 200 more cycles the mean growth is 0.16 with that haste, and 0.059 without."}}, "rev-vdW-DF2, if every adsorbate crowds every other": {"50 to 75 °C": "growth, with solid C favoured; the deposit rises steeply with a longer dose of Rh(MeCp)(chd), to several layers", "100 to 275 °C": "unlimited growth, with solid C favoured", "300 °C": "self-limited growth, with solid C favoured", "325 to 475 °C": "unlimited growth, with solid C favoured", "500 °C": "growth, with solid C favoured; the deposit rises steeply with a longer dose of Rh(MeCp)(chd), to several layers", "525 to 650 °C": "self-limited growth, with solid C favoured"}}, "one_simulated_cycle": {"about": "Cycle 4 of rev-vdW-DF2's simulation at 350 °C, on each nm². Only the largest amounts are given.", "doses": [{"dose": "Rh(MeCp)(chd)", "gases_given_off_less_taken_up": {"H2(g)": 29, "Rh(MeCp)(chd)(g)": -18, "C6H6(g)": 16, "cyclo[C(CH2)CHCHCHCH](g)": 16, "chd(g)": 0.49}, "left_after_its_purge": {"CCHCHCHC*": 2.9, "C*": 1.3, "C2*": 0.39}}, {"dose": "H2", "gases_given_off_less_taken_up": {"H2(g)": -27, "CH4(g)": 16, "C2H4(g)": 0.09}, "left_after_its_purge": {"C*": 1.1}}]}, "simulated_window_up_to_400_°C": {"rev-vdW-DF2": "100 to 125 and 325 to 400 °C", "r²SCAN+rVV10": "125 to 150 and 325 to 400 °C", "optB88-vdW": "none", "RPBE": "none", "agreement": "The functionals disagree on whether there is one.", "rev-vdW-DF2, if every adsorbate crowds every other": "none", "what the precursor's own deposition leaves of each window if its carbon can also become graphite with no barrier": {"rev-vdW-DF2": "125 °C", "r²SCAN+rVV10": "125 to 150 and 325 °C"}, "caveat": "Within rev-vdW-DF2's window, a long dose of the precursor by itself favours solid C. It might go on decomposing on that solid, which the model can't show, so a real window may end far lower.", "solids_within_a_cycle": "At 350 °C rev-vdW-DF2 favours solid C after Rh(MeCp)(chd), by 0.86 eV an atom. The model keeps such atoms on top, for another dose to remove, so a real film may be less pure, or that solid.", "self-limited growth, without the window's other conditions": {"rev-vdW-DF2": "50 to 125 and 300 to 400 °C", "r²SCAN+rVV10": "100 to 150 and 325 to 400 °C", "optB88-vdW": "275 °C", "RPBE": "none"}}}